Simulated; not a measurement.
{"series": "Responses to fields and strains: Hf0.5Zr0.5O2 with 2 La on cation sites and 2 Ta on cation sites, in a cell of 32 formula units, as a (001) film", "what_changes": "the strain", "about": "These values are gathered from the members' own records, and the series may have further members that aren't given here. A pair of members is compared in the methods that have both. The methods disagree on it if two put it in opposite orders, each by more than any stated margin, and it's otherwise too close to tell if one is within that margin. Signs are counted likewise. A percentage is null where the mean size is within the margin. Agreement between methods doesn't show that they're right.", "quantities": [{"quantity": "the polar phase's static permittivity normal to the film", "methods_and_checks": ["DFT, for one domain at 0 K, from structures that the learned potential PET-MAD proposed. Each functional has its own relaxations. Against measurements, the static permittivity of stress-free cells in r²SCAN+rVV10 had errors of −31 to +145% (8 values) in HfO2 and its alloys and −11 to +27% (6 values) in ZrO2 and its alloys."], "members": [{"member": "-2%", "r²SCAN+rVV10": 25.2, "r²SCAN": 25.8, "PBEsol": 26.2, "LDA": 25.2}, {"member": "0%", "r²SCAN+rVV10": 26.0, "r²SCAN": 27.0, "PBEsol": 26.9, "LDA": 25.2}, {"member": "2%", "r²SCAN+rVV10": 29.0, "r²SCAN": 33.0, "PBEsol": 29.9, "LDA": 27.0}], "agreement": {"margin": 0.3, "all methods": {"on_each_member's_sign": {"agree": 3, "disagree": 0}, "on_each_pair's_order": {"agree": 2, "disagree": 0, "too_close_to_tell": 1}}, "r²SCAN against r²SCAN+rVV10": {"on_each_member's_sign": {"agree": 3, "disagree": 0}, "on_each_pair's_order": {"agree": 3, "disagree": 0}, "mean_difference": 1.87, "mean_absolute_difference_as_percent_of_the_mean_size": 7.0, "mean_absolute_difference_in_changes_between_members_as_percent_of_their_mean_size": 89.5}, "PBEsol against r²SCAN+rVV10": {"on_each_member's_sign": {"agree": 3, "disagree": 0}, "on_each_pair's_order": {"agree": 3, "disagree": 0}, "mean_difference": 0.933, "mean_absolute_difference_as_percent_of_the_mean_size": 3.5, "mean_absolute_difference_in_changes_between_members_as_percent_of_their_mean_size": 2.6}, "LDA against r²SCAN+rVV10": {"on_each_member's_sign": {"agree": 3, "disagree": 0}, "on_each_pair's_order": {"agree": 2, "disagree": 0, "too_close_to_tell": 1}, "mean_difference": -0.933, "mean_absolute_difference_as_percent_of_the_mean_size": 3.5, "mean_absolute_difference_in_changes_between_members_as_percent_of_their_mean_size": 52.6}}}, {"quantity": "the polar phase's e33, in C/m²", "methods_and_checks": ["DFT, for one domain at 0 K, from structures that the learned potential PET-MAD proposed. Each functional has its own relaxations. Signs are for an axis along the polarisation, as counted from the fluorite structure. This quantity wasn't checked against measurements in HfO2 or ZrO2."], "members": [{"member": "-2%", "r²SCAN+rVV10": -1.09, "r²SCAN": -0.86, "PBEsol": -0.96, "LDA": -1.22}, {"member": "0%", "r²SCAN+rVV10": -1.69, "r²SCAN": -1.55, "PBEsol": -1.57, "LDA": -1.75}, {"member": "2%", "r²SCAN+rVV10": -2.5, "r²SCAN": -3.13, "PBEsol": -2.34, "LDA": -2.34}], "agreement": {"margin": 0.015, "all methods": {"on_each_member's_sign": {"agree": 3, "disagree": 0}, "on_each_pair's_order": {"agree": 3, "disagree": 0}}, "r²SCAN against r²SCAN+rVV10": {"on_each_member's_sign": {"agree": 3, "disagree": 0}, "on_each_pair's_order": {"agree": 3, "disagree": 0}, "mean_difference": -0.0867, "mean_absolute_difference_as_percent_of_the_mean_size": 18.9, "mean_absolute_difference_in_changes_between_members_as_percent_of_their_mean_size": 61.0}, "PBEsol against r²SCAN+rVV10": {"on_each_member's_sign": {"agree": 3, "disagree": 0}, "on_each_pair's_order": {"agree": 3, "disagree": 0}, "mean_difference": 0.137, "mean_absolute_difference_as_percent_of_the_mean_size": 7.8, "mean_absolute_difference_in_changes_between_members_as_percent_of_their_mean_size": 2.8}, "LDA against r²SCAN+rVV10": {"on_each_member's_sign": {"agree": 3, "disagree": 0}, "on_each_pair's_order": {"agree": 3, "disagree": 0}, "mean_difference": -0.01, "mean_absolute_difference_as_percent_of_the_mean_size": 6.6, "mean_absolute_difference_in_changes_between_members_as_percent_of_their_mean_size": 20.6}}}, {"quantity": "the polar phase's d33 with its plane clamped, in pm/V", "methods_and_checks": ["DFT, for one domain at 0 K, from structures that the learned potential PET-MAD proposed. Each functional has its own relaxations. Signs are for an axis along the polarisation, as counted from the fluorite structure. This quantity wasn't checked against measurements in HfO2 or ZrO2."], "members": [{"member": "-2%", "r²SCAN+rVV10": -2.86, "r²SCAN": -2.22, "PBEsol": -2.58, "LDA": -3.16}, {"member": "0%", "r²SCAN+rVV10": -4.74, "r²SCAN": -4.3, "PBEsol": -4.52, "LDA": -4.91}, {"member": "2%", "note": "Its own record lists a doubt. The polar phase's softest strain has a modulus of 54 GPa in r²SCAN+rVV10, 16 GPa in r²SCAN, 51 GPa in PBEsol and 67 GPa in LDA, so the constants d that involve it are uncertain.", "r²SCAN+rVV10": -7.72, "r²SCAN": -14.55, "PBEsol": -7.45, "LDA": -7.24}], "agreement": {"margin": 0.05, "all methods": {"on_each_member's_sign": {"agree": 3, "disagree": 0}, "on_each_pair's_order": {"agree": 3, "disagree": 0}}, "r²SCAN against r²SCAN+rVV10": {"on_each_member's_sign": {"agree": 3, "disagree": 0}, "on_each_pair's_order": {"agree": 3, "disagree": 0}, "mean_difference": -1.92, "mean_absolute_difference_as_percent_of_the_mean_size": 51.6, "mean_absolute_difference_in_changes_between_members_as_percent_of_their_mean_size": 153.7}, "PBEsol against r²SCAN+rVV10": {"on_each_member's_sign": {"agree": 3, "disagree": 0}, "on_each_pair's_order": {"agree": 3, "disagree": 0}, "mean_difference": 0.257, "mean_absolute_difference_as_percent_of_the_mean_size": 5.0, "mean_absolute_difference_in_changes_between_members_as_percent_of_their_mean_size": 1.2}, "LDA against r²SCAN+rVV10": {"on_each_member's_sign": {"agree": 3, "disagree": 0}, "on_each_pair's_order": {"agree": 3, "disagree": 0}, "mean_difference": 0.00333, "mean_absolute_difference_as_percent_of_the_mean_size": 6.2, "mean_absolute_difference_in_changes_between_members_as_percent_of_their_mean_size": 16.0}}}, {"quantity": "the monoclinic phase's static permittivity normal to the film, with its long axis (when stress-free) along the film's normal and its twofold axis in the film's plane", "methods_and_checks": ["DFT, for one domain at 0 K, from structures that the learned potential PET-MAD proposed. Each functional has its own relaxations. Against measurements, the static permittivity of stress-free cells in r²SCAN+rVV10 had errors of −31 to +145% (8 values) in HfO2 and its alloys and −11 to +27% (6 values) in ZrO2 and its alloys."], "members": [{"member": "-2%", "r²SCAN+rVV10": 16.2, "r²SCAN": 16.6, "PBEsol": 16.8, "LDA": 15.9}, {"member": "0%", "r²SCAN+rVV10": 16.5, "r²SCAN": 17.0, "PBEsol": 17.1, "LDA": 16.2}], "agreement": {"margin": 0.2, "all methods": {"on_each_member's_sign": {"agree": 2, "disagree": 0}, "on_each_pair's_order": {"agree": 1, "disagree": 0}}, "r²SCAN against r²SCAN+rVV10": {"on_each_member's_sign": {"agree": 2, "disagree": 0}, "on_each_pair's_order": {"agree": 1, "disagree": 0}, "mean_difference": 0.45, "mean_absolute_difference_as_percent_of_the_mean_size": 2.8, "mean_absolute_difference_in_changes_between_members_as_percent_of_their_mean_size": 33.3}, "PBEsol against r²SCAN+rVV10": {"on_each_member's_sign": {"agree": 2, "disagree": 0}, "on_each_pair's_order": {"agree": 1, "disagree": 0}, "mean_difference": 0.6, "mean_absolute_difference_as_percent_of_the_mean_size": 3.7, "mean_absolute_difference_in_changes_between_members_as_percent_of_their_mean_size": 0.0}, "LDA against r²SCAN+rVV10": {"on_each_member's_sign": {"agree": 2, "disagree": 0}, "on_each_pair's_order": {"agree": 1, "disagree": 0}, "mean_difference": -0.3, "mean_absolute_difference_as_percent_of_the_mean_size": 1.8, "mean_absolute_difference_in_changes_between_members_as_percent_of_their_mean_size": 0.0}}}, {"quantity": "the tetragonal phase's static permittivity normal to the film, with its fourfold axis in the film's plane", "methods_and_checks": ["DFT, for one domain at 0 K, from structures that the learned potential PET-MAD proposed. Each functional has its own relaxations. Against measurements, the static permittivity of stress-free cells in r²SCAN+rVV10 had errors of −31 to +145% (8 values) in HfO2 and its alloys and −11 to +27% (6 values) in ZrO2 and its alloys."], "members": [{"member": "0%", "note": "In r²SCAN+rVV10, r²SCAN and PBEsol the tetragonal cell has distorted with the cell's own period, and only 46 to 68% of the Hf and Zr that could have eight bonds keep them. That can halve its permittivity. The other methods are in a less distorted form. The tetragonal phase's atoms moved further after its cell was relaxed, which leaves a stress of 0.5 GPa in r²SCAN.", "r²SCAN+rVV10": 68.7, "PBEsol": 67.0, "LDA": 52.3}, {"member": "2%", "note": "In every method the tetragonal cell has distorted with the cell's own period, and only 0% of the Hf and Zr that could have eight bonds keep them. That can halve its permittivity.", "r²SCAN+rVV10": 21.6, "LDA": 22.3}]}]}